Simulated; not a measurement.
{"step": "Ta(N(CH3)2)2* → Ta(N(CH3)2)* + N(CH3)2*", "face": "ε-TaN(10-11)", "about": "Part of a network of reactions for the thermal atomic layer deposition of TaN on itself. The slab was cut from the crystal at rev-vdW-DF2's lattice (a = 5.210, c = 2.913 Å), and is 9.2 Å thick, with its lowest 58% of atoms held and N outermost. In rev-vdW-DF2 it had the lowest surface energy of 12 endings with the film's own formula, of 4 low-index faces that aren't polar, each in its smallest cell. In rev-vdW-DF2's tests of this slab with Cl, CO and an adatom, a finer k-mesh than the energies' moved an energy of adsorption by up to 0.02 eV (0.7%), a wider cell (where the site was the same) by 0.006 eV (0.3%), and more held layers by 0.03 eV (1.1%), where the percentages are of those energies' mean size. Vibrations are taken on a rigid slab, so by the reduced mass the stretch of a bond to one of its N, other than H's, can be a quarter or more too low. The film is taken to be this form of the crystal, though it may grow in another, or be amorphous.", "method": "Plane-wave PAW DFT in our DFT code. rev-vdW-DF2 made the structures and vibrations, from starts that learned potentials proposed, and r²SCAN+rVV10, optB88-vdW and RPBE are single points on those structures. optB88-vdW is close kin to rev-vdW-DF2, so their agreement shows little, and RPBE has no dispersion, so it binds large fragments too weakly. A star marks what is adsorbed. Each fragment is alone in its cell on a clean face, where a film that grows is crowded and rough. Energies are electronic, with no zero-point energy unless they say so. The slab is Ta48N48, with its lowest 56 atoms held, in a cell of 1.12 nm² by 27.5 Å, with a dipole correction. Its k-mesh is 2×2 shifted for structures and 3×3 shifted for energies, which are extrapolated from a Gaussian smearing of 0.2 eV. Each energy had a search for lower electronic states. rev-vdW-DF2's also tested for a magnet, and the other methods have spin only where it found one. Wavenumbers are with the slab held still, so by the reduced mass the stretch of a bond to one of its atoms is too low, by up to about half where that atom is much the lighter. Reactants and products are each at their lowest found, and apart, from runs that aren't among those timed here. Atoms count as bonded within 1.22 times the sum of their covalent radii plus 0.1 Å, and hollows of different stacking aren't told apart.", "search": "The learned potential PET-MAD began 18 scans and 40 guesses with the bonds half made, and refined the lowest, which it also tried at 24 other places. Another learned potential climbed from 32 copies of the lowest tops. DFT tried 2 of the lowest paths, and a lower one may exist. Moves between sites and conformers are taken to be faster than the step. One calculator jumped between all these structures, which is the likely cause of any warning on its trajectory's energy.", "known_errors": ["Against 15 barriers of small molecules on Ru, Rh, Ir and NiAl, derived from measurements (three are those of functionals that match molecular beams, one of them RPBE), the mean absolute error was 0.41 eV (46% of the mean size) in rev-vdW-DF2, 0.50 (55%) in r²SCAN+rVV10, 0.35 (39%) in optB88-vdW and 0.16 (18%) in RPBE. On average rev-vdW-DF2 put the 7 from the gas 0.56 eV (77%) too low, the 5 splittings on the surface 0.29 eV (31%) too low and the 3 recombinations 0.28 eV (22%) too high. In rev-vdW-DF2, 29 differences between them of over 0.2 eV (0.87 on average) were 58% off, and 86% had the right sign. So rev-vdW-DF2 missed our pass mark (0.2 eV and 25%, with differences under 50% off and 85% right in sign). RPBE met it. Trends between faces are barely tested. No measured case had a halogen, a precursor or a large ligand, or was on Mo or a silicide.", "In all 26 whole reactions that were checked against tabulated enthalpies (of metal halides, carbonyls and RuO₄), all four methods put the way from the gaseous precursor to the film too far uphill, by a mean 1.6 to 1.9 eV a molecule (47% to 57% of the mean size). Their spread doesn't show this error, and how it's shared among the steps is unknown.", "A random 162 steps were searched again on PET-MAD alone, about three times as hard and from another seed. In rev-vdW-DF2 its top was over 0.1 eV lower (about 14% of a typical barrier) in 24, and that much higher in 11. Only 10 of the lower ones were converged saddles that lead to the products, and those were at most 0.5 eV lower.", "As a test of the program alone, VASP made r²SCAN+rVV10 single points on the same structures for 1099 steps of smaller fragments without spin. Its barriers differed from our DFT code's by a mean 0.004 eV (0.6% of their mean size), and by at most 0.03."], "outcome": "The top is a saddle that was converged on DFT's forces, with a negative curvature along its mode. DFT relaxations from its two sides gave the structures before and after it. Those could stop at 0.05 eV/Å, so either may be a shelf and no true minimum.", "top_above_the_reactants_eV": {"rev-vdW-DF2": 0.82, "r²SCAN+rVV10": 0.98, "optB88-vdW": 0.7, "RPBE": 1.01, "range": "0.31 eV, 35% of their mean size (0.28 eV without RPBE)"}, "reaction_energy_eV": {"rev-vdW-DF2": 0.16, "r²SCAN+rVV10": 0.2, "optB88-vdW": 0.12, "RPBE": -0.13, "range": "0.33 eV, 216% of their mean size (0.08 eV without RPBE)", "signs": "differ, but only by RPBE's"}, "rates": {"about": "By transition-state theory, at kT/h over the highest in free energy of the top and the two sides, with no tunnelling, diffusion or count of equivalent paths. Where two fragments meet, a constant is per site, and is to be multiplied by both coverages. The adsorbate's atoms vibrate harmonically on a rigid slab, with imaginary modes and those under 50 cm⁻¹ raised to that, which understates the entropy of what is loosely bound.", "°C": [200, 300, 400], "forward": {"rev-vdW-DF2_zero_point_change_to_the_top_eV": -0.01, "rev-vdW-DF2_prefactor_over_the_top_at_300_°C_per_s": "2.0e+12", "log10_rate_constant_per_s": {"rev-vdW-DF2": [3.6, 5.2, 6.3], "r²SCAN+rVV10": [1.9, 3.8, 5.1], "optB88-vdW": [4.9, 6.2, 7.2], "RPBE": [1.6, 3.5, 4.8], "range": [3.3, 2.7, 2.4], "range_without_RPBE": [3.0, 2.4, 2.1]}}, "backward": {"rev-vdW-DF2_zero_point_change_to_the_top_eV": -0.01, "rev-vdW-DF2_prefactor_over_the_top_at_300_°C_per_s": "2.2e+11", "log10_rate_constant_per_s": {"rev-vdW-DF2": [4.5, 5.7, 6.5], "r²SCAN+rVV10": [3.1, 4.6, 5.6], "optB88-vdW": [5.3, 6.4, 7.1], "RPBE": [-0.7, 1.4, 2.9], "range": [6.0, 5.0, 4.2], "range_without_RPBE": [2.2, 1.8, 1.5]}}}, "in_rev-vdW-DF2": {"apart": {"Ta(N(CH3)2)2*": "Ta to 2 N and 4 Ta; N to 1 Ta", "Ta(N(CH3)2)*": "Ta to 2 N and 4 Ta", "N(CH3)2*": "N to 1 Ta"}, "along_the_path": {"before": {"eV_against_the_top_on_the_structures_mesh": -0.78, "parting_Ta1–N6_Å": 2.2, "bonded": "Ta to 1 N and 4 Ta; N to 1 Ta (×2)"}, "top": {"eV_against_the_top_on_the_structures_mesh": 0.0, "parting_Ta1–N6_Å": 3.38, "bonded": "Ta to 1 N and 4 Ta; N to 1 Ta (×2)"}, "after": {"eV_against_the_top_on_the_structures_mesh": -0.12, "parting_Ta1–N6_Å": 3.99, "bonded": "Ta to 1 N and 4 Ta; N to 2 Ta; N to 1 Ta"}}, "at_the_top": {"bonds_to_the_slab_Å": {"Ta1–N(s)": [2.15], "Ta1–Ta(s)": [2.65, 2.87, 2.98, 2.99], "N6–Ta(s)": [2.06], "N15–Ta(s)": [2.24]}, "own_bonds_Å": {"C2–N6": 1.46, "N6–C7": 1.46, "Ta1–N15": 2.15, "C11–N15": 1.48, "N15–C16": 1.49}, "bader_charge_e": -0.46, "bader_charges_e": {"Ta1": 0.65, "C2": 0.33, "N6": -1.15, "C7": 0.31, "C11": 0.29, "N15": -1.2, "C16": 0.27}, "work_function_eV": {"clean": 4.28, "with_it": 3.36}, "d_band_centre_of_the_bonded_atoms_when_clean_eV": 0.9, "largest_move_of_a_slab_atom_Å": 0.31, "wavenumbers_cm-1": "44i 86 89 94 103 124 135 148 158 173 192 210 220 227 246 259 279 323 392 481 506 862 921 1007 1021 1052 1057 1089 1106 1114 1114 1192 1209 1376 1380 1399 1402 1407 1414 1417 1422 1428 1434 1437 1447 2837 2858 2881 2890 2903 2916 2927 2956 2978 2983 3013 3041", "structure_Å": "Ta1 0.00 0.00 1.09; C2 -2.13 -2.81 2.18; H3 -2.63 -3.68 2.64; H4 -1.83 -2.12 3.00; H5 -2.86 -2.30 1.54; N6 -0.96 -3.22 1.41; C7 -0.04 -3.96 2.28; H8 -0.53 -4.87 2.68; H9 0.27 -3.34 3.14; H10 0.86 -4.27 1.72; C11 0.88 2.42 2.61; H12 0.74 2.00 3.62; H13 1.83 2.05 2.20; H14 0.97 3.52 2.70; N15 -0.24 2.04 1.73; C16 -1.53 2.35 2.40; H17 -1.61 1.83 3.37; H18 -1.60 3.44 2.60; H19 -2.38 2.05 1.76; Ta(s) 1.13 0.08 -1.31; Ta(s) -2.21 0.04 -0.74; Ta(s) -0.15 2.57 -0.44; Ta(s) -0.29 -2.55 -0.42; N(s) 1.37 -1.42 0.24"}}, "run_times": ["a search for a fragment's poses with the learned potential PET-MAD (115 atoms): 1,316 s on 16 vCPUs (Intel Xeon).", "a search for a step's saddles with the learned potential PET-MAD (115 atoms): 1,203 s on 16 vCPUs (AMD EPYC).", "rev-vdW-DF2 search for a saddle and its ends in our DFT code, with the learned potential PET-MAD choosing the steps (115 atoms): 1,846 s on 16 vCPUs (Intel Xeon).", "rev-vdW-DF2 relaxation of a slab in our DFT code (96 atoms): 72 s on 16 vCPUs (AMD EPYC).", "rev-vdW-DF2 single point on a slab in our DFT code, with a search for lower electronic states, 3 runs (96 to 115 atoms): 88 to 674 s each on 16 vCPUs (AMD EPYC, Intel Xeon).", "r²SCAN+rVV10 single point on a slab in our DFT code, with a search for lower electronic states, 2 runs (96 to 115 atoms): 280 to 524 s each on 16 vCPUs (AMD EPYC, Intel Xeon).", "optB88-vdW single point on a slab in our DFT code, with a search for lower electronic states, 2 runs (96 to 115 atoms): 127 to 259 s each on 16 vCPUs (Intel Xeon).", "RPBE single point on a slab in our DFT code, with a search for lower electronic states, 2 runs (96 to 115 atoms): 83 to 103 s each on 16 vCPUs (AMD EPYC, Intel Xeon).", "searches for saddles and their ends with a learned potential, and not DFT (115 atoms): 37 s on one shared H100.", "rev-vdW-DF2 force constants of an adsorbate by finite differences in our DFT code, 4 runs (115 atoms): 741 to 986 s each on 16 vCPUs (AMD EPYC)."]}